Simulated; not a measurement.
{"formula": "La21Mn8C12Bi7", "space_group": "Fm-3m", "property": "magnetic ground state among collinear orders", "method": {"name": "r²SCAN", "program": "dft", "known_error": "On metals of V to Ni other than oxides and halides in our tests, it told rightly whether a magnet has a net moment or is an antiferromagnet in 82 of 96, made strong magnets' net moments 14% too large on average, and gave moments to 13 of 22 that have no magnetic order. Its competing phases and elements may have used any of our builds. Put on one zero, their energies agreed within 0.13 meV per atom in nine of ten, but about one magnetic run in fifty ended in another state."}, "notes": ["The moments are spins alone, and a site's is that within a sphere whose radius is about 0.4 of its atom's shortest bond.", "A label such as La2 counts that element's sites, in the structure's order.", "The values with spin–orbit coupling rest on a further run, with no atom moved and the spins started along c. All the others leave it out.", "Plain r²SCAN's moments in the antiferromagnetic metals that we tested were about right where the measured ones are large, but 1 to 2 μB too high where those are about 2 μB or less. Plain r²SCAN also gives moments, small or large, to many metals that have no magnetic order."], "caution": "Some of these results are doubtful; see the notes after them.", "values": {"magnetic_order": "antiferromagnetic", "kind_of_order_is_decided_in_this_method": true, "net_moment_μB_per_formula_unit": 0.0, "site_moments_μB": {"La2": [0.03, -0.03], "Mn": [2.56, -2.56, 2.51, -2.51], "C": [0.16, -0.16, 0.0]}, "with_spin_orbit": {"sizes_of_spin_moments_μB": {"Mn": 2.52, "C": {"from": 0.0, "to": 0.16}}}, "without_it_on_the_same_k_points": {"sizes_of_spin_moments_μB": {"Mn": 2.52, "C": {"from": 0.0, "to": 0.17}}}, "list_of_orders": [{"order": "the ground state's order (spins opposed in half of the Mn–Mn pairs at 2.69 Å and half at 6.45 Å)", "energy_meV_per_magnetic_atom": -11.8}, {"order": "spins opposed in 2/3 of the Mn–Mn pairs at 2.69 Å and 1/3 at 6.45 Å", "energy_meV_per_magnetic_atom": -5.6}, {"order": "spins opposed in 7/12 of the Mn–Mn pairs at 2.69 Å and 5/12 at 6.45 Å", "energy_meV_per_magnetic_atom": -0.3}, {"order": "parallel spins", "energy_meV_per_magnetic_atom": 0}]}, "structure": {"cell": {"a": 16.755}, "sites": [["La", "4a", 0, 0, 0], ["La", "32f", 0.1383, 0.1383, 0.1383], ["La", "48i", 0.5, 0.1713, 0.1713], ["Mn", "32f", 0.306, 0.306, 0.306], ["C", "48g", 0.1046, 0.25, 0.25], ["Bi", "4b", 0.5, 0.5, 0.5], ["Bi", "24e", 0.2066, 0, 0]], "relaxed_in": "r²SCAN", "starting_structure": "a measured one from the Crystallography Open Database"}, "ground_state": {"method": "r²SCAN", "program": "dft", "energy_above_hull_meV_per_atom": 0}, "notes_on_the_results": {"notes": ["By their coarse meshes of k-points, the list's energies can be several meV off.", "Spins are opposed in half of the Mn–Mn pairs at 2.66 Å. The spins form alternating (111) layers, 1.6 to 3.8 Å apart.", "This is the lowest state found from 26 collinear starts. The list's distances and energies, per Mn, are from rougher runs with fewer k-points, on the structure relaxed from parallel spins. With the two compared states relaxed and with the full k-points, this state lies 51 meV per Mn below parallel spins. The list leaves out further states, from +5.6 up.", "In its magnetic order, a distortion shifts atoms by up to 0.09 Å, which is averaged out in the structure that is given."]}}